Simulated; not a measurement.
{"formula": "Zn2PN3", "space_group": "Cmc2_1", "property": "relaxed structure and formation energy", "method": {"name": "r²SCAN", "program": "dft", "known_error": "On compounds other than oxides and halides in our tests, it missed measured formation enthalpies by 0.06 eV per atom and volumes by 1.6% on average. Its competing phases and elements may have used one too. Put on one zero, their energies agreed within 0.13 meV per atom in nine of ten, but about one magnetic run in fifty ended in another state."}, "notes": ["A learned potential took the relaxation's first steps, and DFT finished it. No distortion of lower symmetry was looked for, except any that an order of spins or orbitals brings, so the crystal may be unstable against one.", "The hull is built from a list of measured and predicted phases of these elements, in the same method. Most of those were relaxed by a learned potential and then loosely by DFT, which in a few left the potential's cell as it was.", "A label such as N1 counts that element's sites, in the structure's order.", "The formation energy is relative to hcp Zn, black P (measured enthalpies usually start from red P or else from white P, which lies higher) and N₂ molecules.", "Our list of phases has no other structure of this formula, so none was compared.", "The gap in r²SCAN is typically 20 to 30% too narrow, by our tests."], "structure": {"cell": {"a": 9.329, "b": 5.448, "c": 4.931}, "sites": [["Zn", "8b", 0.165, 0.1593, 0], ["P", "4a", 0, 0.3401, 0.4871], ["N", "4a", 0, 0.3811, 0.8335], ["N", "8b", 0.1445, 0.1958, 0.4043]], "relaxed_in": "r²SCAN", "before_relaxation": {"source": "a calculated one from the Materials Project", "space_group": "Cmc2_1", "cell": {"a": 9.332, "b": 5.45, "c": 4.93}, "sites": [["Zn", "8b", 0.1648, 0.1592, 0], ["P", "4a", 0, 0.3404, 0.4871], ["N", "4a", 0, 0.3821, 0.8326], ["N", "8b", 0.1441, 0.1962, 0.4048]]}}, "values": {"formation_energy_eV_per_atom": -0.546, "energy_above_hull_meV_per_atom": 0, "cohesive_energy_eV_per_atom": 4.0, "band_gap_eV": 3.12, "gap_is_direct": false, "least_direct_gap_eV": 3.85, "density_g_per_cm3": 5.4, "volume_Å3_per_atom": 10.44, "magnetic_order": "none", "dimensions_of_bonding": 3, "is_polar": true, "nearest_neighbours_Å": {"P–N": 1.61, "Zn–N": 2.0}, "neighbours": {"Zn": "4 N (2 at 2.00, 1 at 2.01 and 1 at 2.12 Å) [ZnN₄ tetrahedron, angles 105 to 114°]", "P": "4 N (2 at 1.61, 1 at 1.70 and 1 at 1.72 Å)", "N1": "2 P at 1.70 and 1.72 Å (124° apart) and 2 Zn at 2.12 Å", "N2": "1 P at 1.61 Å and 3 Zn (2 at 2.00 and 1 at 2.01 Å)"}, "shortest_distances_of_other_pairs_Å": {"Zn–Zn": 3.02}, "lowest_mixture_of_other_formulas": [{"formula": "ZnP2N4", "space_group": "R-3", "share_of_atoms": 0.583, "formation_energy_eV_per_atom": -0.569, "structure_is_by_analogy": true}, {"formula": "Zn3N2", "space_group": "Ia-3", "share_of_atoms": 0.417, "formation_energy_eV_per_atom": -0.029, "structure_is_from": "the Materials Project"}], "energy_above_that_mixture_meV_per_atom": -202}, "measured": ["The measured optical gap is 3.7 eV, at an unstated temperature, by diffuse reflectance spectroscopy, on a powder, taken here to be of the form with space group Cmc2_1 (Mallmann et al., Chemistry – A European Journal, 2018).", "Measured: band gap 4.2 eV (powder, N K-edge X-ray emission and absorption spectroscopy).", "Measured: band gap 3.8 eV (powder, 295 K, diffuse reflectance)."], "notes_on_the_results": {"notes": ["Through its 4 N, Zn shares corners with 7 Zn (Zn–N–Zn 93 to 104°) and 5 P. Through its 4 N, P shares corners with 10 Zn and 2 P (P–N–P 124°).", "The relaxed crystal is itself among the listed phases, one from the Materials Project, and the Materials Project or the COD lists a sample in its space group.", "No moments survive from a start with parallel spins.", "The band gap is indirect, from a point near k = (1, 0.32, 0) to Γ. The least direct gap lies at Γ. Here k is in the reciprocal axes of the conventional cell."]}, "run_times": {"relaxation_and_ground_state": ["r²SCAN single point, 2 runs (12 atoms): 10 s (72 k-points, spin-polarised) and 14 s (300 k-points) on 4 vCPUs (AMD EPYC).", "r²SCAN relaxation (12 atoms, 72 k-points, 6 steps): 11 s on 4 vCPUs (AMD EPYC).", "r²SCAN single point with band energies, 3 runs (12 atoms, 72 k-points): from 7 s (bands at 23 k-points) to 13 s (bands at 101 k-points) on 4 vCPUs (AMD EPYC), summing to 27 s.", "Together these used 4.1 vCPU-minutes."]}}